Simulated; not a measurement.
{"formula": "Na2PaGeSe4", "space_group": "P2/m", "property": "relaxed structure and formation energy", "method": {"name": "r²SCAN+rVV10", "program": "dft", "known_error": "On compounds of Pa to Cm in our tests, with or without rVV10, it missed over 50 measured formation enthalpies by 0.07 to 0.08 eV per atom and 147 volumes by 2.2% on average. Its competing phases and elements may have used any of our builds. Put on one zero, their energies agreed within 0.13 meV per atom in nine of ten, but about one magnetic run in fifty ended in another state."}, "notes": ["A learned potential took the relaxation's first steps, and DFT finished it. No distortion of lower symmetry was looked for, except any that an order of spins or orbitals brings, so the crystal may be unstable against one.", "In our tests the cohesive energies of Th to Cm missed by up to 1 eV per atom.", "A label such as Na1 counts that element's sites, in the structure's order.", "A partly filled 5f shell has several states in r²SCAN, and a calculation can end in one that is up to 0.1 eV per atom above the lowest, with another gap and another ranking of the magnetic orders.", "The moments on protactinium are the spins alone, without the orbital moment, which opposes the spin and is usually as large or larger. The real moments on protactinium, and their order, may be quite different, or they may vanish.", "Protactinium has no stable isotope, so this crystal is radioactive.", "Its gap is called direct or indirect in the zone of the magnetic cell, which is twice as large as the crystal's primitive cell and folds its bands. r²SCAN puts the filled 5f levels of protactinium too high and the empty ones too low, so the real gap may be much wider than r²SCAN's.", "r²SCAN+rVV10 can choose the wrong magnetic order, or give one to a crystal that really has none."], "values": {"formation_energy_eV_per_atom": -1.2, "cohesive_energy_eV_per_atom": 4.2, "band_gap_eV": 0.69, "gap_is_direct": true, "least_direct_gap_eV": 0.69, "density_g_per_cm3": 5.47, "volume_Å3_per_atom": 25.26, "magnetic_order": "antiferromagnetic", "kind_of_order_is_decided_in_this_method": true, "net_moment_μB_per_formula_unit": 0.0, "dimensions_of_bonding": 3, "is_polar": false, "nearest_neighbours_Å": {"Pa–Se": 2.82, "Ge–Se": 2.84, "Na–Se": 3.0}, "neighbours": {"Na1": "6 Se (2 at 3.00 and 4 at 3.03 Å) [NaSe₆ octahedron, angles 87 to 93°]", "Na2": "6 Se (4 at 3.00 and 2 at 3.02 Å) [NaSe₆ octahedron, angles 87 to 93°]", "Pa": "6 Se (2 at 2.82 and 4 at 2.89 Å) [PaSe₆ octahedron, angles 87 to 93°]", "Ge": "6 Se (2 at 2.84 and 4 at 2.86 Å) [GeSe₆ octahedron, angles 87 to 93°]", "Se1": "1 Ge at 2.84 Å, 2 Pa at 2.89 Å and 3 Na at 3.00 Å", "Se2": "1 Pa at 2.82 Å, 2 Ge at 2.86 Å and 3 Na (1 at 3.02 and 2 at 3.03 Å)"}}, "structure": {"cell": {"a": 7.173, "b": 4.158, "c": 7.166, "beta": 108.97}, "sites": [["Na", "1a", 0, 0, 0], ["Na", "1e", 0.5, 0.5, 0], ["Pa", "1f", 0, 0.5, 0.5], ["Ge", "1g", 0.5, 0, 0.5], ["Se", "2m", 0.2468, 0, 0.7331], ["Se", "2n", 0.256, 0.5, 0.2725]], "relaxed_in": "r²SCAN+rVV10", "before_relaxation": {"source": "a calculated one from the Alexandria database", "space_group": "P2/m", "cell": {"a": 7.253, "b": 4.144, "c": 7.289, "beta": 108.57}, "sites": [["Na", "1a", 0, 0, 0], ["Na", "1e", 0.5, 0.5, 0], ["Pa", "1f", 0, 0.5, 0.5], ["Ge", "1g", 0.5, 0, 0.5], ["Se", "2m", 0.2447, 0, 0.7286], ["Se", "2n", 0.2548, 0.5, 0.2765]]}}, "notes_on_the_results": {"notes": ["Through its 6 Se, Na1 shares edges with 6 Na, 4 Pa and 2 Ge, and corners with 6 Ge. Through its 6 Se, Na2 shares edges with 6 Na, 2 Pa and 4 Ge, and corners with 6 Pa. Through its 6 Se, Pa shares edges with 6 Na, 2 Pa and 4 Ge, and corners with 6 Na. Through its 6 Se, Ge shares edges with 6 Na, 4 Pa and 2 Ge, and corners with 6 Na.", "The formation energy is relative to bcc Na, tetragonal Pa, diamond Ge and trigonal Se.", "No energy above the hull was calculated in this method.", "The f electrons can settle in several states here, and a plain start needn't reach the lowest. So after a first relaxation and search of the magnetic orders, the DFT code searched for it, on coarse settings and with no symmetry imposed. The r²SCAN+rVV10 structure and order were then found again, starting from that search's orbitals. A lower state may still exist, as in a larger cell. Each search of the orbitals was also tried with a negligible U, of 10⁻⁶ eV, which can change where it ends. The crystal isn't compared with competing phases, since their orbitals weren't searched in that way. The ground state wasn't run with spin–orbit coupling, since such a run can't be started from chosen orbitals here."]}, "run_times": {"relaxation_and_ground_state": ["The learned potential PET-MAD, first guess at the structure, which DFT may not use (8 atoms): 10 s on 4 vCPUs (Intel Xeon).", "r²SCAN+rVV10 single point, 24 runs: from 15 s (8 atoms, 54 k-points, light settings) to 51 min (16 atoms, 120 k-points, spin-polarised) on 4 vCPUs (Intel Xeon), summing to 2.0 h.", "r²SCAN+rVV10 single point, 16 runs (spin-polarised): from 18 s (8 atoms, 200 k-points, light settings) to 16 min (32 atoms, 144 k-points) on 16 vCPUs (Intel Xeon), summing to 28 min.", "r²SCAN+rVV10 relaxation, 2 runs (spin-polarised): 2.7 min (8 atoms, 200 k-points, 7 steps) and 11 min (32 atoms, 24 k-points, 5 steps) on 16 vCPUs (Intel Xeon).", "r²SCAN+rVV10 relaxation (8 atoms, 96 k-points, spin-polarised, 8 steps): 12 min on 4 vCPUs (Intel Xeon).", "r²SCAN+rVV10 single point (8 atoms, 150 k-points, light settings): 61 s on 4 vCPUs (Intel Xeon).", "r²SCAN+rVV10 single point, 5 runs (spin-polarised, light settings): from 16 s (16 atoms, 75 k-points) to 40 s (32 atoms, 48 k-points) on 16 vCPUs (Intel Xeon), summing to 2.2 min.", "r²SCAN+rVV10 search for the lowest filling of the orbitals, 6 runs (spin-polarised, light settings): from 40 s (8 atoms, 12 k-points) to 3.5 min (16 atoms, 8 k-points) on 4 vCPUs (Intel Xeon), summing to 11 min.", "r²SCAN+rVV10 single point with band energies (16 atoms, 120 k-points, bands at 186 k-points, spin-polarised): 5.5 min on 16 vCPUs (Intel Xeon).", "r²SCAN+rVV10 single point with band energies, 2 runs (16 atoms, 120 k-points, spin-polarised): 22 min (bands at 29 k-points) and 37 min (bands at 46 k-points) on 4 vCPUs (Intel Xeon).", "Together these used 27 vCPU-hours."]}}